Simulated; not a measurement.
{"formula": "Sc11Ni4Zn9", "space_group": "Cmmm", "property": "Bader charges", "method": {"name": "r²SCAN, with Bader's analysis of the density", "program": "our DFT code", "known_error": "In our tests on over 100 crystals, our DFT code's and VASP's mean charges of an element differed by 0.01 e in the median, and by about 0.3 e at most, in perchlorates, where our DFT code's match a calculation with all the electrons."}, "notes": ["Sites are numbered by element in the order of the structure's list, and are given only where an element's atoms differ by 0.05 e or more.", "A Bader charge is not an oxidation state: in a salt it's usually smaller, and in an alloy it also counts how the atoms share the space.", "Our own script averages the atoms' charges, and gives any maximum of the density on a bond between two like atoms of a non-metal or metalloid to those atoms.", "Electrons between the atoms, as in an electride, count as an atom's unless the density has a maximum there."], "values": {"mean_charges_e": {"Sc": 1.44, "Ni": -1.44, "Zn": -1.13}, "charges_of_unlike_sites_e": {"Sc1": 1.41, "Sc2": 1.51, "Sc3": 1.39, "Sc4": 1.51, "Sc5": 1.42, "Zn1": -0.63, "Zn2": -1.19, "Zn3": -1.19}, "mean_basin_volumes_Å3": {"Sc": 11.9, "Ni": 19.3, "Zn": 23.0}}, "structure": {"cell": {"a": 13.132, "b": 19.696, "c": 3.21}, "sites": [["Sc", "2a", 0, 0, 0], ["Sc", "4g", 0.3022, 0, 0], ["Sc", "4i", 0, 0.1638, 0], ["Sc", "4i", 0, 0.3699, 0], ["Sc", "8p", 0.2427, 0.1705, 0], ["Ni", "8q", 0.1514, 0.3994, 0.5], ["Zn", "2c", 0.5, 0, 0.5], ["Zn", "8q", 0.1025, 0.2652, 0.5], ["Zn", "8q", 0.1463, 0.0701, 0.5]], "relaxed_in": "r²SCAN", "starting_structure": "a calculated one from the Alexandria database"}, "ground_state": {"method": "r²SCAN", "program": "our DFT code", "energy_above_hull_meV_per_atom": 5, "magnetic_order": "none"}, "run_times": {"this_property": ["Our DFT code, r²SCAN single point with Bader charges (24 atoms, 216 k-points): 34 s on 16 vCPUs (AMD EPYC)."]}}